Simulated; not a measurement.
{"formula": "Zr3InS", "space_group": "C2/m", "property": "Bader charges", "method": {"name": "r²SCAN, with Bader's analysis of the density", "program": "our DFT code", "known_error": "In our tests on over 100 crystals, our DFT code's and VASP's mean charges of an element differed by 0.01 e in the median, and by about 0.3 e at most, in perchlorates, where our DFT code's match a calculation with all the electrons."}, "notes": ["Sites are numbered by element in the order of the structure's list, and are given only where an element's atoms differ by 0.05 e or more.", "A Bader charge is not an oxidation state: in a salt it's usually smaller, and in an alloy it also counts how the atoms share the space.", "Our own script averages the atoms' charges, and gives any maximum of the density on a bond between two like atoms of a non-metal or metalloid to those atoms.", "Electrons between the atoms, as in an electride, count as an atom's unless the density has a maximum there."], "values": {"mean_charges_e": {"Zr": 0.97, "In": -1.24, "S": -1.66}, "charges_of_unlike_sites_e": {"Zr1": 0.89, "Zr2": 1.17, "Zr3": 0.84}, "mean_basin_volumes_Å3": {"Zr": 19.1, "In": 27.3, "S": 20.8}}, "structure": {"cell": {"a": 14.052, "b": 3.61, "c": 8.363, "beta": 95.3}, "sites": [["Zr", "4i", 0.0351, 0, 0.2543], ["Zr", "4i", 0.2545, 0, 0.6626], ["Zr", "4i", 0.3788, 0, 0.0508], ["In", "4i", 0.4056, 0, 0.4371], ["S", "4i", 0.1967, 0, 0.1351]], "relaxed_in": "r²SCAN", "starting_structure": "a calculated one from the Alexandria database"}, "ground_state": {"method": "r²SCAN", "program": "our DFT code", "energy_above_hull_meV_per_atom": 54, "magnetic_order": "none"}, "notes_on_the_results": {"notes": ["The remaining notes are on the crystal's structure and ground state.", "Another structure of this formula, one from Alexandria in space group Cmcm, lies 46 meV per atom below the crystal."]}, "run_times": {"this_property": ["Our DFT code, r²SCAN single point with Bader charges (10 atoms, 450 k-points): 22 s on 16 vCPUs (Intel Xeon)."]}}